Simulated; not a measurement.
{"formula": "La3ScSe6", "space_group": "Cmc2_1", "property": "refractive index and optical absorption", "method": {"name": "r²SCAN+rVV10 by independent particles, moved to HSE06's gap, without excitons, local fields, phonons or spin–orbit coupling", "program": "dft", "known_error": "In our tests on 54 crystals with direct gaps over 1.2 eV, it missed the refractive index measured below the gap by 3% on average, while Abbe numbers were about a quarter too high, and absorption near the edge was often only half the measured."}, "notes": ["r²SCAN+rVV10 misplaces the f levels of La, so the transitions from or to them are unreliable.", "The onsets share the error of HSE06's gap. In our tests on 150 semiconductors to which it gave 1 to 4 eV, HSE06 missed the measured gap by 0.3 eV on average, and was up to about 1 eV too narrow in ionic ones.", "Coordinates of k are in the reciprocal axes of the conventional cell.", "The remaining notes are on the crystal's structure and ground state.", "The gap in r²SCAN+rVV10 is typically 20 to 30% too narrow, by our tests."], "caution": "The crystal's structure or ground state is in some doubt; see the notes after the results.", "structure": {"cell": {"a": 11.612, "b": 14.408, "c": 7.164}, "sites": [["La", "4a", 0, 0.0997, 0], ["La", "8b", 0.1846, 0.3991, 0.0815], ["Sc", "4a", 0, 0.3041, 0.6164], ["Se", "4a", 0, 0.2773, 0.2605], ["Se", "4a", 0, 0.465, 0.7783], ["Se", "8b", 0.1626, 0.0273, 0.2901], ["Se", "8b", 0.1662, 0.2345, 0.7977]], "relaxed_in": "r²SCAN+rVV10", "starting_structure": "a calculated one from the Alexandria database"}, "values": {"refractive_index_at_long_wavelengths": 2.53, "electronic_permittivity": 6.38, "refractive_index_at_589_nm": 2.74, "refractive_index_at_589_nm_by_polarisation": {"along a": 2.76, "along b": 2.69, "along c": 2.76}, "birefringence_at_long_wavelengths": 0.057, "birefringence_at_589_nm": 0.077, "abbe_number": 8.1, "onset_of_direct_absorption_at_1_per_μm_eV": 2.78, "onset_above_band_gap_eV": 0.04, "onset_of_direct_absorption_at_10_per_μm_eV": 3.24, "direct_absorption_at_589_nm_per_μm": 0, "efficiency_of_an_ideal_solar_cell_0.5_μm_thick_by_direct_absorption_percent": 7.4}, "ground_state": {"method": "r²SCAN+rVV10", "program": "dft", "energy_above_hull_meV_per_atom": 103, "magnetic_order": "none"}, "notes_on_the_results": {"notes": ["Every transition is moved up by 0.46 eV, which makes the least direct gap 2.75 eV, as in HSE06. That is also its band gap, to within 0.02 eV.", "The transition across r²SCAN+rVV10's least direct gap, at the zone-boundary point k = (0, 1, 0), is weak: its Kane energy 2|p|²/m is 0.05 eV, as a mean over polarisations (0.00 along a, 0.00 along b and 0.16 along c). The first transition at that point whose mean Kane energy is 1 eV or more lies 0.25 eV higher.", "Some polarisation reaches 1 per μm at 2.76 eV, and at 2.90 eV all of them do, a spread of 0.13 eV. By axis, it is first reached at 2.76 eV along a, 2.90 eV along b and 2.83 eV along c.", "Up to 10 eV, the mean ε₂, smoothed by 0.1 eV, has peaks of 8.9 at 4.1 eV and 9.1 at 6.7 eV.", "Sunlight (AM1.5G) offers 3.6 mA/cm² above the band gap of 2.74 eV, of which a film 500 nm thick on a mirror, with no reflection at its front, absorbs 3.3. With only the radiative loss of a perfect absorber with that gap, a film's efficiency would be 7.4%.", "The remaining notes are on the crystal's structure and ground state.", "The crystal lies 103 meV per atom above another structure of this formula, one built by analogy with a form of Sm₃CrSe₆, in space group Pnnm."]}, "run_times": {"this_property": ["HSE06 single point with band energies (20 atoms, 16 k-points, bands at 4 k-points): 1.8 min on 32 vCPUs (Intel Xeon).", "r²SCAN+rVV10 single point with independent-particle optics (20 atoms, 32 k-points, 16-point k-mesh for the optics, 327 bands, k·p interpolation between the k-points): 5.5 min on 4 vCPUs (Intel Xeon).", "r²SCAN+rVV10 single point with independent-particle optics (20 atoms, 32 k-points, 1 k-point for the optics, 120 empty bands): 2.0 min on 4 vCPUs (Intel Xeon).", "Together these used 86 vCPU-minutes."]}}